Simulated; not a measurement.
{"property": "migration barrier of a dopant or an impurity", "host": "InGaAs2", "host_structure": "ordered zinc-blende", "guest": "Pt", "defect": "interstitial Pt", "charge": 0, "unpaired_electrons": 0, "choice_of_charge": "A rough first look in r²SCAN tried the charges +2, +1 and 0. This one was taken as the lowest of those over part of the gap. It needn't be the stable one at a given Fermi level.", "definition": "The highest point of the lowest path that was found on which the guest can travel without end in at least one direction, counted from the defect's lowest form (a form is a relaxed local minimum), at a fixed charge and spin. As for diffusion in equilibrium, the path needn't pass through that form, though a guest that starts there has to get out of it first. The guest may take a host atom's site while that atom stays beside it (within 3.3 Å for the lowest form, unless the path has a lower one, and about 4.7 Å on the way, or 0.3 Å more in the larger cell). It leaves out the energy to form the defect, and any trapping at others.", "method": "Plane-wave PAW DFT in our DFT code, on the host's r²SCAN lattice, with the supercell fixed and all atoms free. Forms were relaxed from many starts and joined by climbing-image elastic bands, in r²SCAN at 420 eV, in 64 sites with 2×2×2 k-points. The search then went on from its low forms and hops in 144 sites with one mean-value k-point. In all it took 117 relaxations and 63 bands in r²SCAN. r²SCAN's barrier is from single points on the deciding structures, at 520 eV with 2×2×2 k-points. HSE06's adds to each of those the change from r²SCAN to HSE06 in the 64-site cell, where both relaxed the forms and the bands. HSE06 had no search of its own. The barrier has no spin polarisation. Single points at 420 eV, with the searches' k-points, then tested the lowest form and the highest saddle against r²SCAN's triplet and, if that lay under 2.5 eV above, against a start with opposite spins. Warnings about magnetism can come from those. There is no zero-point, thermal, spin–orbit or added dispersion term.", "known_errors": "Against measured barriers of interstitials, r²SCAN missed 13 in covalent semiconductors, mostly silicon, by 0.11 eV on average (at worst 0.75 too low); 5 of H, Li and He in TiO₂, SnO₂ and In₂O₃ by 0.42 eV on average (at worst 1.15 too low); and 10 loosely measured ones, most in nitrides, by 0.43 eV on average (at worst 1.15 too low). HSE06 did about as well. None was of a halogen or in HfO₂, ZrO₂ or Al₂O₃, and a measured barrier can include trapping or be along a harder direction. The search can miss a lower form or path. A second one, with other random starts and twice the effort, moved 3 of 97 barriers by over 0.1 eV. VASP, on the same structures, came within 0.02 eV of 18 r²SCAN barriers of closed-shell defects in hosts with a gap, on average, and 0.11 at worst.", "migration_barrier_eV": {"r2SCAN": 0.67, "HSE06": 0.62}, "r2SCAN_barrier_is_for_travel": "in all three dimensions, to within about 0.05 eV", "directions": {"about": "These are r²SCAN's as relaxed, and those by extent count from form A. Directions and planes are in the conventional cell, and stand for their equivalents, which together may span more dimensions than one path does. All but the lowest had a lighter search, and so are upper bounds.", "r2SCAN_barriers_by_extent_of_travel_eV": {"within the (0 0 1) plane": 0.66, "in all three dimensions": 0.68}}, "path": {"about": "Structures and energies here are r²SCAN's as relaxed, before the final single points, and energies count from form A. A letter stands for all of a form's copies by symmetry, and a hop may be taken either way. Up to five of the lowest forms are listed, with those on the path. Other atoms than those named may lie well off their sites.", "forms": {"A": {"r2SCAN_energy_eV": 0.0, "is": "Pt between the sites. Nearest to the guest are 1 Ga at 2.36 Å, 2 As at 2.42 to 2.49 Å, 1 Ga at 2.72 Å, 1 As at 2.82 Å and 1 In at 2.82 Å."}, "B": {"r2SCAN_energy_eV": 0.15, "is": "Pt between the sites. Nearest to the guest are 1 Ga at 2.39 Å, 2 As at 2.48 Å, 2 In at 2.73 to 2.74 Å and 1 As at 2.88 Å."}, "C": {"r2SCAN_energy_eV": 0.89, "is": "Pt 0.7 Å from a site of Ga, with a displaced Ga atom 2.3 Å from it. Nearest to the guest are 1 Ga at 2.29 Å and 3 As at 2.44 to 2.45 Å."}}, "hops": [{"hop": 1, "between": ["A", "A"], "largest_moves": "Pt by 1.9 Å", "r2SCAN_energies_along_it_eV": [0.0, 0.25, 0.66, 0.38, 0.09, 0.0], "is_the_highest": true}, {"hop": 2, "between": ["A", "A"], "largest_moves": "Pt by 1.9 Å", "r2SCAN_energies_along_it_eV": [0.0, 0.03, 0.01, 0.08, 0.09, 0.06, 0.0]}], "a_sequence_of_hops_that_repeats": [1, 2], "at_the_highest_saddle": "Nearest to the guest are 1 Ga at 2.35 Å, 1 As at 2.42 Å, 1 Ga at 2.75 Å and 2 As at 2.82 Å."}, "r2SCAN_as_relaxed_by_sites_in_the_supercell_eV": {"64": 0.66, "144": 0.66, "64, for the larger cell's form and saddle": 0.66}, "structures": {"about": "The cells are the host's r²SCAN ones. The atoms are those within 4.5 Å of the guest, in Å from it, as r²SCAN relaxed them. The saddle needn't lie beside the lowest form.", "space_group": "P-4m2 (115)", "conventional_cell_ang": [[4.153, 0.0, 0.0], [0.0, 4.153, 0.0], [0.0, 0.0, 5.924]], "supercell_ang": [[12.458, 0.0, 11.847], [0.0, 12.458, 11.847], [0.0, -12.458, 11.847]], "lowest_form": ["Pt 0.00 0.00 0.00", "Ga 2.07 1.07 -0.37", "As -0.70 0.98 -2.10", "As 1.89 -1.28 0.99", "Ga -2.50 0.97 -0.45", "As -2.39 -1.18 0.90", "In -0.28 -1.14 2.56", "In -0.34 -1.19 -3.46", "As -0.28 -3.21 -1.80", "Ga 1.80 -3.28 -0.44", "As 1.87 3.13 0.95", "In -0.27 2.96 2.45", "As -2.39 3.03 0.92", "Ga -2.37 -3.24 -0.46", "As -0.29 0.95 4.13", "As 3.96 0.96 -1.86"], "highest_saddle": ["Pt 0.00 0.00 0.00", "Ga 0.00 2.24 0.70", "As 0.00 -0.68 2.32", "Ga 0.00 -2.62 0.83", "As 2.10 1.77 -0.61", "As -2.11 1.77 -0.62", "In 1.98 -0.40 -2.15", "In -1.98 -0.40 -2.15", "As -2.07 -2.52 -0.58", "As 2.07 -2.53 -0.58", "As 0.00 -0.41 -3.87", "In 2.13 -0.43 3.75", "In -2.14 -0.43 3.75"]}, "warnings_in_any_run_including_those_set_aside": {"cutoff_below_recommended": "The cutoff of 420 eV is below the recommended 500 eV.", "lost_moment": "An atom or the cell lost its initial magnetic moment.", "barrier_in_doubt": "Irregular forces or failed SCFs left it unclear whether the highest-energy image is a first-order saddle point.", "neb_end_point": "The first end point is at least 0.145 eV higher than another geometry on the same side of the energy maximum, so the barrier from this end point is underestimated."}, "run_times": ["a first look at one charge, with several r²SCAN relaxations side by side, in our DFT code (65 atoms): 1,421 s on 16 vCPUs (AMD EPYC).", "a stretch of the search, which is many r²SCAN relaxations and elastic bands, in our DFT code, 7 runs (65 to 145 atoms): 3,330 to 6,602 s each on 16 vCPUs (AMD EPYC).", "r²SCAN single point, in our DFT code, 2 runs (65 atoms): 89 to 90 s each on 16 vCPUs (AMD EPYC).", "r²SCAN single point, at the higher cutoff and on the finer mesh, in our DFT code, 5 runs (145 atoms): 300 to 347 s each on 16 vCPUs (AMD EPYC).", "relaxations in r²SCAN and then in HSE06, in our DFT code, 2 runs (65 atoms): 523 to 588 s each on 16 vCPUs (AMD EPYC).", "elastic bands in r²SCAN and then in HSE06, with their ends' relaxations, in our DFT code, 3 runs (65 atoms): 1,621 to 2,249 s each on 16 vCPUs (AMD EPYC).", "HSE06 single point, in our DFT code (65 atoms): 330 s on 16 vCPUs (AMD EPYC).", "r²SCAN single points that test a closed shell against spin-polarised states, in our DFT code (145 atoms): 674 s on 16 vCPUs (AMD EPYC).", "r²SCAN and HSE06 single points that test a closed shell against spin-polarised states, in our DFT code, 2 runs (65 atoms): 2,188 to 2,319 s each on 16 vCPUs (AMD EPYC)."]}